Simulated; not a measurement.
{"formula": "Ag2CuSn", "space_group": "F-43m", "property": "plasma frequency and Fermi velocity", "method": {"name": "r²SCAN", "program": "The DFT code and BoltzTraP2 26.3.1", "known_error": "In our tests on 28 metals, its plasma frequencies missed the measured ones by 13% in the median and were mostly too high, most of all in the magnets Fe and FeSn, at 1.7 and 2.6 times the measured."}, "notes": ["BoltzTraP2 interpolated the bands from 104 irreducible k-points. The sums over the Fermi surface are at 300 K, without spin–orbit coupling. The plasma frequency is Drude's, unscreened. All electrons are taken to have one mean free path λ, which isn't calculated. Correlations that make electrons heavier are left out.", "The remaining notes are on the crystal's structure and ground state.", "r²SCAN puts grey tin, the reference for Sn, about 0.1 eV per atom too far below white tin, the metal (against the real difference in Mehl et al., arXiv:2010.07168). So a metal's formation energy can be about 0.1 eV too high for each Sn atom, as our fit to measured intermetallics also finds, with a wide scatter. That changes its energy above the hull only where elemental Sn is a competing phase."], "structure": {"cell": {"a": 6.531}, "sites": [["Ag", "4a", 0, 0, 0], ["Ag", "4c", 0.25, 0.25, 0.25], ["Cu", "4b", 0.5, 0.5, 0.5], ["Sn", "4d", 0.75, 0.75, 0.75]], "relaxed_in": "r²SCAN", "starting_structure": "a calculated one from the Open Quantum Materials Database"}, "values": {"plasma_frequency_eV": 7.06, "rms_fermi_velocity_1e5_m_per_s": 12.2, "resistivity_times_mean_free_path_1e-16_ohm_m2": 12.2}, "ground_state": {"method": "r²SCAN", "program": "dft", "energy_above_hull_meV_per_atom": 118, "magnetic_order": "none"}, "notes_on_the_results": {"notes": ["On their own k-mesh, these sums have 0.22 states per eV and atom at the Fermi level."]}, "run_times": {"this_property": ["r²SCAN single point with band energies, 3 runs (4 atoms, 9×9×9 k-mesh): from 8 s (bands at 45 k-points) to 21 s (bands at 320 k-points) on 4 vCPUs (Intel Xeon), summing to 39 s.", "BoltzTraP2, band interpolation and Boltzmann transport, 2 runs (4 atoms, 4 bands): 5 s (45 irreducible k-points) and 5 s (104 irreducible k-points) on 4 vCPUs (AMD EPYC).", "Together these used 3.3 vCPU-minutes."]}}